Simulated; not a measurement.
{"formula": "Sr3Cu8Sn4", "space_group": "P6_3mc", "property": "Mössbauer parameters", "of": {"nucleus": "119Sn"}, "method": {"name": "r²SCAN", "program": "dft", "known_error": "In our tests its isomer shifts missed 27 measured ones by 0.12 mm/s on average, and its splittings were typically a quarter off, and too large for tin(II)."}, "notes": ["The parameters are for atoms at rest. Velocities are for the γ ray of 23.87 keV. The splitting has the sign of eQVzz, for the excited level's tabulated quadrupole moment Q of −132 mb (Stone, IAEA, INDC(NDS)-0833, 2021). A site's number counts its element's sites in the structure's order.", "The isomer shift is against CaSnO₃ or SnO₂, from the density at the nucleus by a straight line that is fitted to the measured shifts of 27 sites. How well it ranks similar crystals hasn't been tested.", "Spin–orbit coupling is left out, which can move the gradients at and beside Sn. In our tests it moved some heavy elements' by next to nothing, and Bi's in Bi₂Se₃ by over half."], "structure": {"cell": {"a": 9.299, "c": 7.86}, "sites": [["Sr", "6c", 0.4751, 0.5249, 0], ["Cu", "2a", 0, 0, 0.2273], ["Cu", "2b", "1/3", "2/3", 0.3346], ["Cu", "6c", 0.0968, 0.9032, 0.98], ["Cu", "6c", 0.1593, 0.8407, 0.6748], ["Sn", "2b", "1/3", "2/3", 0.6802], ["Sn", "6c", 0.165, 0.835, 0.2959]], "relaxed_in": "r²SCAN", "starting_structure": "a calculated one from the Materials Project"}, "values": {"sites": {"Sn1": {"isomer_shift_mm_per_s": 1.87, "quadrupole_splitting_mm_per_s": 0.31, "Vzz_1e21_V_per_m2": -3.76, "asymmetry": 0, "Vzz_axis": "along c (towards a neighbouring Cu)"}, "Sn2": {"isomer_shift_mm_per_s": 1.68, "quadrupole_splitting_mm_per_s": -0.5, "Vzz_1e21_V_per_m2": 5.56, "asymmetry": 0.77, "Vzz_axis": "towards a neighbouring Cu"}}, "mean_isomer_shift_mm_per_s": 1.73}, "ground_state": {"method": "r²SCAN", "program": "dft", "energy_above_hull_meV_per_atom": 54, "magnetic_order": "none"}, "notes_on_the_results": {"notes": ["At Sn1, a coarser mesh of k-points changes the quadrupole splitting by 0.03 mm/s.", "At Sn2, a coarser mesh of k-points changes the quadrupole splitting by 0.03 mm/s.", "By Löwdin's projections, Sn1's valence shell holds 1.37 s and 3.25 p electrons, of which the p orbital along the axis of Vzz holds 1.09 electrons, and the two across it 1.08 each on average; Sn2's valence shell holds 1.39 s and 3.38 p electrons, of which the p orbital along the axis of Vzz holds 1.08 electrons, and the two across it 1.15 each on average. These counts move charge from anions to cations, so they compare only between sites with like neighbours, and to about 0.03 electron. In our tests an imbalance of under 0.2 electron followed the gradient poorly. In a few test crystals an s electron was worth about +3.6 mm/s of shift, and a p electron −0.4."]}, "run_times": {"this_property": ["r²SCAN single point with electric field gradients, 2 runs (30 atoms): 57 s (150 k-points) and 87 s (252 k-points) on 16 vCPUs (AMD EPYC).", "r²SCAN single point (30 atoms, 189 k-points): 83 s on 16 vCPUs (AMD EPYC).", "Together these used 61 vCPU-minutes."]}}